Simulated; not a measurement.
{"formula": "BaCa2LaPt", "space_group": "P4/mmm", "property": "optical response and colour of a metal", "method": {"name": "r²SCAN", "program": "dft", "known_error": "In our tests on 21 metals, its reflectance near 633 nm missed the measured one by 4 percentage points in the median, but by 19 to 28 in copper, TiN and AuAl₂, and in an earlier test by 38 in VN."}, "notes": ["The spectrum is that of independent particles, without local fields or spin–orbit coupling. The free electrons' damping isn't calculated, but taken as 0.1 eV. The transitions between bands are smeared by 0.1 eV, and their lifetimes, which would smooth peaks and dips, are left out.", "A reflectance is a flat surface's at normal incidence, and the colour is that of its mirror reflection in daylight. They and ε are means over polarisations. The film is free-standing and has that mean ε, and the sunlight is AM1.5G. The sphere is far smaller than the wavelength, and a value for a range is a mean over photon energy.", "r²SCAN misplaces the f levels of La, so the transitions from or to them are unreliable.", "The lowest plasmon is taken as the first energy at which ε₁ rises through zero with an ε₂ under 2, or under 5 if that zero is sharp. The strongest peak of energy loss can lie far higher. Over 8 eV ε₁ often grazes zero, so the plasmon can be many eV wide, and another zero could have counted. Its energy hasn't been tested against measurement."], "structure": {"cell": {"a": 5.882, "c": 5.633}, "sites": [["Ba", "1a", 0, 0, 0], ["Ca", "2e", 0, 0.5, 0.5], ["La", "1c", 0.5, 0.5, 0], ["Pt", "1d", 0.5, 0.5, 0.5]], "relaxed_in": "r²SCAN", "starting_structure": "a calculated one from the Alexandria database"}, "values": {"unscreened_plasma_energy_of_free_electrons_eV": 2.56, "least_unscreened_plasma_energy_over_polarisations_eV": 2.4, "polarisation_of_plasmon_and_onset": "along c", "lowest_plasmon_eV": 9.99, "interband_onset_eV": null, "reflectance_percent": {"450 nm": 47, "550 nm": 54, "633 nm": 52, "650 nm": 52}, "permittivity_at_633_nm": {"ε1": -2.8, "ε2": 13}, "interband_ε2": {"0.5 eV": 49, "0.75 eV": 29, "1 eV": 25, "1.25 eV": 21, "1.5 eV": 14, "2 eV": 13, "3 eV": 6.7, "5 eV": 3.2}, "plasmonic_quality_−ε1/ε2_at_633_nm": 0.22, "colour_CIELAB": {"L*": 78, "a*": -3, "b*": 5, "C*": 6}, "sunlight_absorbed_by_an_opaque_piece_percent": 45, "daylight_through_a_10_nm_film_percent": 38, "width_of_hyperbolic_range_eV": 0.0, "absorption_of_a_small_sphere_in_water_um2_per_um3": {"400 to 700 nm": 33, "700 to 1350 nm": 8.2}, "mean_interband_ε2_from_800_to_2500_nm": 26}, "ground_state": {"method": "r²SCAN", "program": "dft", "energy_above_hull_meV_per_atom": 34, "magnetic_order": "none"}, "notes_on_the_results": {"notes": ["The free electrons' plasma energy is 2.56 eV (2.4 across c and 2.8 along c). The plasmon is given for light polarised along c, where the crystal conducts best. That polarisation's ε₁ first rises through zero at 0.58 eV, but with an ε₂ of 25 that is too damped to count as a plasmon. The lowest zero that is sharp, or has little loss, is the plasmon at 9.99 eV. By axis, the lowest plasmons are: 7.35 eV (a zero at 4.38 eV is too damped) across c and none under 8 eV (a zero at 0.58 eV is too damped) along c.", "For light polarised along c, the ε₂ of the transitions between bands is already over 1 at 0.3 eV, the lowest energy that is looked at, so no onset is given. A clear window, in which it stays under 1 just above the plasmon, is looked for only where the plasmon lies under 5 eV.", "At 633 nm, depending on the polarisation, it reflects 53% across c and 51% along c, a contrast of 2 points.", "Between 0.5 and 5 eV, a small sphere of it in water absorbs with its most prominent peak at 3.26 eV, where its cross-section for each volume is 71 μm² per μm³ and ε is −2.2 + 3.3i for the polarisation that absorbs most. The sphere's plasmon needs ε₁ near −3.5 and a small ε₂.", "From 4.39 eV to 6.18 eV, ε₁ is negative for one polarisation and positive for another, and that is the widest of several such stretches. But to count as hyperbolic it has to be larger in size than ε₂ in both, and no such range is 0.05 eV wide. Within that stretch it comes nearest at 4.60 eV, where ε is 0.68 + 2.6i across c and −2.7 + 4.3i along c."]}, "run_times": {"this_property": ["r²SCAN single point with independent-particle optics (5 atoms, 320 k-points, 80-point k-mesh for the optics, 115 bands, k·p interpolation between the k-points): 48 s on 4 vCPUs (AMD EPYC)."]}}